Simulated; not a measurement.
{"material": "amorphous Ta₆₅La₃₅ oxide", "nominal_atomic_percent": {"La": 11.11, "O": 68.25, "Ta": 20.63}, "how_its_cells_were_made": "The learned potential PET-MAD-S 1.6 cooled 6 melts of about 101 atoms (starting temperature 4000 to 4500 K) at 88 to 99 K/ps, with its pressure corrected to DFT's, to 45% of their starting temperature, and then to 300 K in a few ps. VASP, in r²SCAN+rVV10 without spin, then relaxed each glass's atoms and volume at 0 K. Springs kept the hot anions from pairing. So fast a quench leaves more disorder than a real glass has, and the composition may really crystallise or unmix.", "cells": 6, "density": {"method": "The volume that VASP's r²SCAN+rVV10 gave after the learned potential's quench.", "known_error": "It was 4% from the measured density (root mean square) in 45 oxide glasses and dense films.", "g_per_cm3": 7.21}, "thermal_conductivity": {"method": "Calculated by the harmonic theory of Allen and Feldman, in r²SCAN+rVV10 without spin, by our plane-wave PAW DFT code. That relaxed each cell's atoms again at its volume, to 0.003 eV/Å, and found its force constants by perturbation theory, at 500 eV and Γ. They were interpolated to 4×4×4 wavevectors, with the long-ranged forces of the Born charges. A mode's diffusivity sums its couplings to the others by the heat flux, and we gave that sum's delta function a Gaussian's standard deviation of 0.95 to 1 meV, which is four spacings of the lower half of the modes. The modes have Bose–Einstein statistics, and the structure is frozen at every temperature. Anharmonicity, the long free paths of sound waves, any electrons' heat and a film's interfaces are left out.", "known_error": "It usually reads low, and it failed its check on films. For about 55 bulk oxide glasses at room temperature, it gave a median 0.8 of the measured value, and 0.65 to 1.1 for eight in ten. About a quarter of those were measured as diffusivities, which we multiplied by our own heat capacities. For 19 oxide and nitride films the median was 0.8 too, but that range was 0.5 to 1.6, and it predicted the changes between one laboratory's films no better than assuming none. In–Zn and In–Ga–Zn oxides read 0.45 to 0.75, and no oxide of Hf or Zr could be checked. Other temperatures are nearly unchecked, and the cold values can be much lower still, as Si₃N₄'s was at 100 K.", "numerical_tests": "In tests on three to fourteen oxide cells each, other k-points, a higher cutoff or HSE06 moved the value at 300 K by under 2%. Twice the atoms moved Al₂O₃'s by 2%, and SiO₂'s by −1 ± 8%. VASP's force constants, with our own sum, agreed within 3% in two cells.", "cautions": ["Some of these results are doubtful; see the notes after them."], "at_300_k_w_per_m_k": 0.636, "its_standard_error_over_the_cells": 0.02, "by_cell_at_300_k_w_per_m_k": {"1": 0.642, "2": 0.576, "3": 0.675, "4": 0.679, "5": 0.639, "6": 0.603}, "thermal_diffusivity_at_300_k_mm2_per_s": 0.294, "by_temperature_w_per_m_k": {"100 K": 0.35, "150 K": 0.459, "200 K": 0.537, "250 K": 0.594, "300 K": 0.636, "400 K": 0.689, "500 K": 0.719, "600 K": 0.738}, "notes_on_the_results": {"cautions": ["In cell 6, some interpolated modes away from Γ are imaginary, and are left out."]}}, "minimum_thermal_conductivity": {"method": "Cahill and Pohl's formula, for comparison, with the speeds of sound from Voigt's averages of VASP's r²SCAN+rVV10 elastic constants. For those a learned potential proposed how the ions follow a strain.", "known_error": "For about 75 oxides and nitrides, the value at 300 K was a median 1.0 times the measured one, and 0.7 to 1.6 for eight in ten. Such cells' Young's moduli average about a fifth under the measured ones, so the speeds are probably a tenth low.", "longitudinal_and_transverse_speeds_km_per_s": [3.91, 2.04], "at_300_k_w_per_m_k": 0.7, "at_high_temperature_w_per_m_k": 0.74}, "thermodynamics": {"method": "Our harmonic sums over the same r²SCAN+rVV10 modes of our DFT code, at constant volume.", "known_error": "They weren't checked against measurements. They leave out anharmonicity, expansion, the glass transition and the configurational entropy.", "heat_capacity_j_per_g_k": {"100 K": 0.141, "150 K": 0.199, "200 K": 0.242, "250 K": 0.275, "300 K": 0.299, "400 K": 0.331, "500 K": 0.35, "600 K": 0.361}, "vibrational_entropy_at_300_k_j_per_k_and_mole_of_atoms": 22.3, "zero_point_energy_mev_per_atom": 65.9}, "vibrations": {"method": "Our sums over the same harmonic r²SCAN+rVV10 modes and Allen–Feldman diffusivities of our DFT code, with the cells pooled. A participation ratio is 1 where all atoms share a mode's energy equally.", "known_error": "They weren't checked against measurements. In four cells of various glasses, VASP's wavenumbers agreed within about 5 cm⁻¹ (root mean square). So small a cell describes the lowest band poorly, and overstates a localised mode's participation ratio.", "columns": ["per cent of the modes", "their mean diffusivity in mm²/s", "per cent of the conductivity at 300 K", "their mean participation ratio at Γ", "per cent of the infrared intensity at Γ, by the Born charges of every cell"], "by_wavenumber_per_cm": {"0 to 50": [3.4, 0.616, 9.3, 0.23, 0.2], "50 to 100": [10.1, 0.418, 18.5, 0.26, 1.2], "100 to 150": [10.7, 0.335, 15.5, 0.3, 2.6], "150 to 200": [9.4, 0.254, 10.1, 0.36, 4.0], "200 to 250": [8.4, 0.223, 7.6, 0.37, 5.3], "250 to 300": [7.9, 0.258, 7.8, 0.36, 8.4], "300 to 350": [7.1, 0.278, 7.2, 0.33, 10.6], "350 to 400": [6.4, 0.26, 5.7, 0.3, 7.9], "400 to 450": [5.6, 0.226, 4.1, 0.26, 6.5], "450 to 500": [4.5, 0.194, 2.6, 0.19, 5.9], "500 to 550": [3.6, 0.198, 1.9, 0.16, 7.8], "550 to 600": [3.5, 0.231, 2.0, 0.17, 9.5], "600 to 650": [4.2, 0.26, 2.4, 0.2, 9.7], "650 to 700": [4.1, 0.257, 2.1, 0.21, 8.8], "700 to 750": [2.5, 0.3, 1.3, 0.22, 5.1], "750 to 800": [2.2, 0.311, 1.1, 0.19, 2.6], "800 to 850": [2.5, 0.178, 0.6, 0.15, 1.6], "850 to 900": [2.5, 0.096, 0.3, 0.09, 1.6], "900 to 950": [1.4, 0.065, 0.1, 0.07, 1.0]}}, "dielectric_response": {"method": "Perturbation theory in r²SCAN+rVV10 by our DFT code, on a shifted 2×2×2 mesh, with the ions' part from the harmonic modes at Γ. One soft mode can dominate that part in a cell, so these are medians over every cell.", "known_error": "These weren't themselves checked against measurements. In 356 oxide cells both constants were a median 2% above those of a method in VASP, whose static constant erred by about 25% against measured oxides. That one was 1.6 to 1.8 times too high for five of nine films with much La or Zr, and only 0.4 to 0.6 of the four highest measured constants, those of Nb₂O₅, SrTa₂O₆, LaLuO₃ and a bismuth borate.", "electronic_dielectric_constant": 4.12, "static_dielectric_constant": 20.2, "mean_born_charges_e": {"La": 4.4, "O": -2.4, "Ta": 5.57}}, "run_times": ["r²SCAN+rVV10 relaxation, perturbation theory with a field and Allen–Feldman sums in our DFT code, 6 runs (100 to 101 atoms): 629 to 789 s each on 16 vCPUs (AMD EPYC, Intel Xeon)."]}